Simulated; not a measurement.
{"formula": "Cu4Zn3", "space_group": "I4/mmm", "property": "electric field gradients and quadrupole couplings", "method": {"name": "r²SCAN", "program": "dft", "known_error": "In our tests on 74 crystals, 83 quadrupole couplings of various elements lay typically 10% from the measured ones, and within 25% four times in five, though small ones can be far off."}, "caution": "Some of these results are doubtful; see the notes after them.", "values": {"sites": null}, "structure": {"cell": {"a": 2.948, "c": 19.926}, "sites": [["Cu", "4e", 0, 0, 0.1393], ["Cu", "4e", 0, 0, 0.4293], ["Zn", "2a", 0, 0, 0], ["Zn", "4e", 0, 0, 0.2909]], "relaxed_in": "r²SCAN", "starting_structure": "a calculated one from the Alexandria database"}, "ground_state": {"method": "r²SCAN", "program": "dft", "energy_above_hull_meV_per_atom": 38, "magnetic_order": "none"}, "notes_on_the_results": {"notes": ["The gradients are for atoms at rest. Vzz is the tensor's principal value of largest size, in 10²¹ V/m², and η its asymmetry. C_Q is the size of eQVzz/h, for ⁶³Cu, which has spin 3/2 and Q = −220 mb (Stone, IAEA, INDC(NDS)-0833, 2021). A site's number counts its element's sites in the structure's order. None is given as a value, since a gradient at Cu didn't settle.", "At Cu1, Vzz = +0.73 along c (towards a neighbouring Zn) and η = 0, so ⁶³Cu has C_Q = 3.86 MHz and its NQR line at 1.93 MHz.", "The gradient at Cu2 didn't settle, since its Vzz of about +0.08 changes by 0.08 on a coarser mesh of k-points.", "By Löwdin's projections, Cu1's d orbitals hold 9.82 electrons, and dxy + dx²−y² − (dxz + dyz)/2 − dz² is 0.00, with z along the axis of Vzz. These counts move charge from anions to cations, so they compare only between sites with like neighbours, and to about 0.03 electron. A positive imbalance makes Vzz more positive, but uneven p orbitals, which aren't counted, often outweigh it.", "Vzz at other sites: Zn1 −1.00, Zn2 −0.70.", "At another element's site that isn't called unsure, a coarser mesh of k-points may change the gradient by up to a quarter, or by 0.04 × 10²¹ V/m² where it is small.", "The remaining notes are on the crystal's structure and ground state.", "Another structure of this formula, one from Alexandria in space group Immm, lies 29 meV per atom below the crystal."]}, "run_times": {"this_property": ["r²SCAN single point with electric field gradients (7 atoms, 5,400 k-points): 21 s on 16 vCPUs (Intel Xeon).", "r²SCAN single point with electric field gradients (7 atoms, 2,304 k-points): 38 s on 4 vCPUs (Intel Xeon).", "r²SCAN single point (7 atoms, 1,152 k-points): 28 s on 4 vCPUs (Intel Xeon).", "Together these used 10 vCPU-minutes."]}}